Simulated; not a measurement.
{"formula": "KAg2NbSe4", "space_group": "Ama2", "property": "band gap under pressure", "method": {"name": "r²SCAN+rVV10, from cells of slightly less and more volume with the shape and atoms relaxed, at 0 K", "program": "dft", "known_error": "In our tests of r²SCAN on nine mostly stiff crystals without moments, the gap's dE/d ln V was on average 1.0 eV from the measured one and its dE/dP 7 meV per GPa, though a soft crystal's error per GPa can be many times that."}, "notes": ["The remaining notes are on the crystal's structure and ground state.", "r²SCAN+rVV10 puts Cu's and Ag's filled d levels too high, so such a compound's gap is typically 0.6 to 1.1 eV too narrow, and can close."], "caution": "Some of these results are doubtful; see the notes after them.", "values": {"gap_slope_with_pressure_meV_per_GPa": -84.6, "gap_slope_with_log_volume_eV": 1.63, "least_direct_gap_slope_with_log_volume_eV": 1.62, "hydrostatic_bulk_modulus_GPa": 19.3}, "structure": {"cell": {"a": 7.883, "b": 19.552, "c": 6.019}, "sites": [["K", "4b", 0.25, 0.1833, 0], ["Ag", "4a", 0, 0, 0.2817], ["Ag", "4b", 0.25, 0.3809, 0.2277], ["Nb", "4b", 0.25, 0.3839, 0.7269], ["Se", "4b", 0.25, 0.2802, 0.5107], ["Se", "4b", 0.25, 0.4875, 0.4903], ["Se", "8c", -0.0076, 0.3786, 0.9548]], "relaxed_in": "r²SCAN+rVV10", "starting_structure": "a calculated one from the Materials Project"}, "ground_state": {"method": "r²SCAN+rVV10", "program": "dft", "energy_above_hull_meV_per_atom": 21, "band_gap_eV": 1.59, "magnetic_order": "none"}, "notes_on_the_results": {"notes": ["With 2% less and more volume (steps of 0.02 in ln V), and the shape and atoms relaxed, the pressure changes by +0.41 and −0.36 GPa, which is a bulk modulus of 19.3 GPa. Each 1% of volume changes a by 0.57%, b by 0.20% and c by 0.22%.", "The r²SCAN+rVV10 gap changes by −34 meV when squeezed and by +31 meV when stretched, so dE/d ln V is 1.63 eV and dE/dP is −84.6 meV per GPa.", "The least direct gap changes by −34 meV when squeezed and by +31 meV when stretched, so its dE/d ln V is 1.62 eV and its dE/dP is −84.3 meV per GPa.", "Its elastic constants didn't settle whether the structure is mechanically stable, and these results are for it with its symmetry kept."]}, "run_times": {"this_property": ["r²SCAN+rVV10 relaxation in a fixed cell, 6 runs (16 atoms, 96 k-points): from 18 s (3 steps) to 1.8 min (7 steps) on 16 vCPUs, summing to 5.9 min.", "r²SCAN+rVV10 single point with band energies, 3 runs (16 atoms, 24 k-points, bands at 19 k-points): 13 to 14 s each on 16 vCPUs (Intel Xeon), summing to 40 s.", "Together these used 1.7 vCPU-hours."]}}